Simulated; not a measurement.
{"formula": "ZrSb(PO4)3", "space_group": "R3c", "property": "Mössbauer parameters", "of": {"nucleus": "121Sb"}, "method": {"name": "r²SCAN", "program": "dft", "known_error": "In our tests its isomer shifts missed 16 measured ones by 0.5 mm/s on average, and its quadrupole couplings missed 83 measured ones of various elements, three of them Sb's, by 10% in the median."}, "notes": ["The parameters are for atoms at rest. Velocities are for the γ ray of 37.13 keV. The coupling is eQVzz, for the ground level's tabulated quadrupole moment Q of −543 mb (Stone, IAEA, INDC(NDS)-0833, 2021).", "The isomer shift is against InSb, from the density at the nucleus by a straight line that is fitted to the measured shifts of 16 sites. In our tests that line put InSb itself at +0.47 mm/s, and not at zero. How well it ranks similar crystals hasn't been tested.", "Spin–orbit coupling is left out, which can move the gradients at and beside Sb. In our tests it moved some heavy elements' by next to nothing, and Bi's in Bi₂Se₃ by over half.", "The remaining notes are on the crystal's structure and ground state.", "The gap in r²SCAN is typically 20 to 30% too narrow, by our tests."], "values": {"sites": {"Sb": {"isomer_shift_mm_per_s": 10.23, "quadrupole_coupling_mm_per_s": 0.19, "Vzz_1e21_V_per_m2": -0.44, "asymmetry": 0, "Vzz_axis": "along c"}}}, "structure": {"cell": {"a": 8.722, "c": 22.303}, "sites": [["Zr", "6a", 0, 0, 0.0009], ["Sb", "6a", 0, 0, 0.2173], ["P", "18b", 0.0627, 0.3733, 0.2795], ["O", "18b", 0.0122, 0.1914, 0.5583], ["O", "18b", 0.0592, 0.1956, 0.2725], ["O", "18b", 0.1318, 0.4555, 0.6232], ["O", "18b", 0.1815, 0.4547, 0.336]], "relaxed_in": "r²SCAN", "starting_structure": "a guess, made by putting other elements into another crystal's structure, and relaxing or resizing it with learned potentials"}, "ground_state": {"method": "r²SCAN", "program": "dft", "energy_above_hull_meV_per_atom": 3, "magnetic_order": "none"}, "notes_on_the_results": {"notes": ["By Löwdin's projections, Sb's valence shell holds 0.90 s and 1.65 p electrons, of which the p orbital along the axis of Vzz holds 0.55 electrons, and the two across it 0.55 each on average. These counts move charge from anions to cations, so they compare only between sites with like neighbours, and to about 0.03 electron. In our tests an imbalance of under 0.2 electron followed the gradient poorly. In a few test crystals an s electron was worth about −19 mm/s of shift, and a p electron +1."]}, "run_times": {"this_property": ["r²SCAN single point with electric field gradients (34 atoms, 108 k-points): 17 s on 16 vCPUs (AMD EPYC).", "r²SCAN single point (34 atoms, 108 k-points): 23 s on 16 vCPUs (AMD EPYC).", "Together these used 11 vCPU-minutes."]}}